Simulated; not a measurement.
{"formula": "Mg5Ir4Sn", "space_group": "C2/m", "property": "electric field gradients and quadrupole couplings", "method": {"name": "r²SCAN", "program": "dft", "known_error": "These runs use's own PAW data, which differ from the ground state's."}, "notes": ["The gradients are for atoms at rest. Vzz is the tensor's principal value of largest size. A coupling is the size of eQVzz/h, for the isotope's tabulated quadrupole moment Q (Stone, IAEA, INDC(NDS)-0833, 2021). A site's number counts its element's sites in the structure's order.", "Spin–orbit coupling is left out, which can move the gradients at and beside Ir and Sn. In our tests it moved some heavy elements' by next to nothing, and Bi's in Bi₂Se₃ by over half."], "caution": "Some of these results are doubtful; see the notes after them.", "structure": {"cell": {"a": 13.757, "b": 4.411, "c": 5.503, "beta": 108.2}, "sites": [["Mg", "2a", 0, 0, 0], ["Mg", "4i", 0.2099, 0, 0.3087], ["Mg", "4i", 0.3887, 0, 0.1027], ["Ir", "4i", 0.1975, 0, 0.7936], ["Ir", "4i", 0.4066, 0, 0.6197], ["Sn", "2c", 0, 0, 0.5]], "relaxed_in": "r²SCAN", "starting_structure": "a calculated one from the Alexandria database"}, "values": {"sites": {"Mg1": {"Vzz_1e21_V_per_m2": 1.05, "asymmetry": 0.46, "isotope": "25Mg", "quadrupole_coupling_size_MHz": 5.07, "highest_NQR_line_MHz": 1.46}, "Mg2": {"Vzz_1e21_V_per_m2": 0.75, "asymmetry": 0.14, "isotope": "25Mg", "quadrupole_coupling_size_MHz": 3.62, "highest_NQR_line_MHz": 1.08}, "Mg3": {"Vzz_1e21_V_per_m2": 0.64, "asymmetry": 0.21, "isotope": "25Mg", "quadrupole_coupling_size_MHz": 3.06, "highest_NQR_line_MHz": 0.911}, "Ir1": {"Vzz_1e21_V_per_m2": -2.51, "asymmetry": 0.24, "Vzz_axis": "at 31° to its shortest bond (to Mg)", "isotope": "191Ir", "quadrupole_coupling_size_MHz": 49.6, "highest_NQR_line_MHz": 25.0}, "Ir2": {"Vzz_1e21_V_per_m2": -6.19, "asymmetry": 0.93, "Vzz_axis": "along b", "isotope": "191Ir", "quadrupole_coupling_size_MHz": 122, "highest_NQR_line_MHz": 69.3}, "Sn": {"Vzz_1e21_V_per_m2": 9.33, "asymmetry": 0.51}}}, "ground_state": {"method": "r²SCAN", "program": "dft", "energy_above_hull_meV_per_atom": 87, "magnetic_order": "none"}, "notes_on_the_results": {"notes": ["By Löwdin's projections in the DFT code, Ir1's d orbitals hold 8.60 electrons, and dxy + dx²−y² − (dxz + dyz)/2 − dz² is +0.09, with z along the axis of Vzz; Ir2's d orbitals hold 8.57 electrons, and dxy + dx²−y² − (dxz + dyz)/2 − dz² is +0.05, with z along the axis of Vzz. These counts move charge from anions to cations, so they compare only between sites with like neighbours, and to about 0.03 electron. A positive imbalance makes Vzz more positive, but uneven p orbitals, which aren't counted, often outweigh it.", "The gradient at Ir1 and Ir2 is less sure than the known error says.", "At Mg1, Mg2, Mg3 and Sn, a coarser mesh of k-points may change the gradient by up to a quarter, or by 0.04 × 10²¹ V/m² where it is small.", "Where the asymmetry is near 1, Vzz's sign and axis say little."]}, "run_times": {"this_property": ["r²SCAN single point with electric field gradients (10 atoms, 2,646 k-points): 54 s on 16 vCPUs (Intel Xeon).", "r²SCAN single point with electric field gradients on a coarser k-mesh as a check (10 atoms, 1,296 k-points): 4.1 min on 4 vCPUs (Intel Xeon).", "r²SCAN single point (10 atoms, 576 k-points): 12 s on 16 vCPUs (AMD EPYC).", "Together these used 34 vCPU-minutes."]}}